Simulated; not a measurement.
{"formula": "BaInSb", "space_group": "Pnma", "property": "plasma frequency and Fermi velocity", "method": {"name": "r²SCAN+rVV10", "program": "The DFT code and BoltzTraP2 26.3.1", "known_error": "In our tests on 28 metals, its plasma frequencies missed the measured ones by 13% in the median and were mostly too high, most of all in the magnets Fe and FeSn, at 1.7 and 2.6 times the measured."}, "notes": ["BoltzTraP2 interpolated the bands from 1456 irreducible k-points. The sums over the Fermi surface are at 300 K, without spin–orbit coupling. The plasma frequency is Drude's, unscreened. All electrons are taken to have one mean free path λ, which isn't calculated. Correlations that make electrons heavier are left out."], "caution": "Some of these results are doubtful; see the notes after them.", "values": {"plasma_frequency_eV": 0.9, "rms_fermi_velocity_1e5_m_per_s": 3.87, "resistivity_times_mean_free_path_1e-16_ohm_m2": 259, "lowest_plasma_frequency_eV": 0.63, "highest_plasma_frequency_eV": 1.18, "resistivity_times_mean_free_path_along_best_axis_1e-16_ohm_m2": 161, "resistivity_times_mean_free_path_along_worst_axis_1e-16_ohm_m2": 502}, "structure": {"cell": {"a": 8.325, "b": 5.221, "c": 9.977}, "sites": [["Ba", "4c", 0.1358, 0.25, 0.1675], ["In", "4c", 0.4923, 0.25, 0.9318], ["Sb", "4c", 0.1539, 0.25, 0.8255]], "relaxed_in": "r²SCAN+rVV10", "starting_structure": "a calculated one from the Alexandria database"}, "ground_state": {"method": "r²SCAN+rVV10", "program": "dft", "energy_above_hull_meV_per_atom": 0, "magnetic_order": "none"}, "notes_on_the_results": {"notes": ["The plasma frequency is 1.18 eV along b, 0.80 along c and 0.63 along a, with a root mean square of 0.90. On their own k-mesh, these sums have 0.075 states per eV and atom at the Fermi level.", "The resistivity times λ is 161 × 10⁻¹⁶ Ω m² along b, 299 along c and 502 along a, with a harmonic mean of 259.", "In this method it has few carriers, whose number rests on a slight overlap of the bands, so these figures are only rough."]}, "run_times": {"this_property": ["r²SCAN+rVV10 single point with band energies, 9 runs (12 atoms, 108 k-points): from 12 s (bands at 45 k-points) to 84 s (bands at 1,456 k-points) on 16 vCPUs (AMD EPYC), summing to 4.8 min.", "BoltzTraP2, band interpolation and Boltzmann transport, 5 runs (12 atoms): from 2 s (5 bands, 45 irreducible k-points) to 8 s (6 bands, 1,456 irreducible k-points) on 4 vCPUs (AMD EPYC), summing to 17 s.", "Together these used 78 vCPU-minutes."]}}